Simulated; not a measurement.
{"formula": "Ca2Ni4ZnP3", "space_group": "P-4m2", "property": "Bader charges", "method": {"name": "r²SCAN, with Bader's analysis of the density", "program": "our DFT code", "known_error": "In our tests on over 100 crystals, our DFT code's and VASP's mean charges of an element differed by 0.01 e in the median, and by about 0.3 e at most, in perchlorates, where our DFT code's match a calculation with all the electrons."}, "notes": ["Sites are numbered by element in the order of the structure's list, and are given only where an element's atoms differ by 0.05 e or more.", "A Bader charge is not an oxidation state: in a salt it's usually smaller, and in an alloy it also counts how the atoms share the space.", "Our own script averages the atoms' charges, and gives any maximum of the density on a bond between two like atoms of a non-metal or metalloid to those atoms.", "Electrons between the atoms, as in an electride, count as an atom's unless the density has a maximum there."], "values": {"mean_charges_e": {"Ca": 1.38, "Ni": -0.13, "Zn": 0.2, "P": -0.82}, "charges_of_unlike_sites_e": {"Ni1": 0.03, "Ni2": 0.03, "Ni3": -0.28}, "mean_basin_volumes_Å3": {"Ca": 12.2, "Ni": 13.1, "Zn": 13.2, "P": 18.3}}, "structure": {"cell": {"a": 3.933, "c": 9.36}, "sites": [["Ca", "2g", 0, 0.5, 0.2461], ["Ni", "1a", 0, 0, 0], ["Ni", "1b", 0.5, 0.5, 0], ["Ni", "2g", 0, 0.5, 0.6329], ["Zn", "1c", 0.5, 0.5, 0.5], ["P", "1d", 0, 0, 0.5], ["P", "2g", 0, 0.5, 0.8709]], "relaxed_in": "r²SCAN", "starting_structure": "a calculated one from the Alexandria database"}, "ground_state": {"method": "r²SCAN", "program": "our DFT code", "energy_above_hull_meV_per_atom": 44, "magnetic_order": "none"}, "run_times": {"this_property": ["Our DFT code, r²SCAN single point with Bader charges (10 atoms, 588 k-points): 56 s on 4 vCPUs (AMD EPYC)."]}}